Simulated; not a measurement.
{"formula": "CuMg2V2O8", "space_group": "P2_1/c", "property": "lattice thermal conductivity", "of": {"temperature_K": 600}, "method": {"name": "the phonons' Boltzmann equation with three-phonon, four-phonon and isotope scattering but none by spins, and wave-like tunnelling between branches, on forces from r²SCAN", "program": "The DFT code, phono3py 4.13 and FourPhonon 1.3, with our own scripts for the force constants", "known_error": "In our test of r²SCAN near 300 K on 44 crystals that are bonded in three dimensions, it lay typically 13% above single crystals' measured values and 50% above polycrystals', and one in ten was off by a factor of 2. None of those was a metal or a magnet, or held hydrogen."}, "notes": ["The crystal is taken as perfectly ordered, and any mixing of its elements on one kind of site, as in a solid solution, would usually lower the conductivity, and greatly if their masses differ widely.", "The conductivity is a mean over directions, for the perfect lattice as it is at 0 K, whether or not that survives to this temperature.", "The force constants were fitted to the forces in 70 randomly displaced supercells, with Born charges found by perturbation theory with PBEsol+U, on the crystal as relaxed in that, with a U of 7 eV on Cu and 2.4 eV on V.", "The forces are those of the ferromagnetic state that was calculated, at 0 K. Heat that the spins carry is left out, and so is their scattering of phonons. That scattering would lower the lattice's part, above all where the spins are disordered. In our test at 300 K, MnF₂, MnO and MnTe, and NiO and Fe₂O₃ with a U, came out at 0.7 to 1.4 times their measured conductivities, but Cr₂O₃ at 3.4 times.", "The strongest bonds set the cubic forces' share, which says little of a loosely held atom.", "The carriers' medians are weighted by the heat that each mode carries, and that of the free path needn't be the product of the other two. These medians follow whichever modes still carry the heat, so more scattering can raise them.", "Branches are counted from the lowest at each wavevector.", "The phonons' mesh has 245 wavevectors, and a listed mode's share of the heat is that of all its equivalent wavevectors together. The modes nearest Γ also stand for the longer waves that the mesh misses, so their shares, and those of the lowest frequencies, depend on the mesh.", "Tunnelling between branches is in the conductivity, and is left out of the shares of the heat and of the medians.", "The heat capacity and the diffusivity too are the vibrations' alone.", "Wavevectors q are in the reciprocal axes of the conventional cell.", "The remaining notes are on the crystal's structure and ground state.", "A crystal with this formula and space group has been made, but this one began from another, predicted structure, and needn't have the same arrangement of atoms.", "r²SCAN can choose the wrong magnetic order, or give one to a crystal that really has none."], "caution": "The crystal's structure or ground state is in some doubt; see the notes after the results.", "values": {"conductivity_W_per_m_K": 3.2, "conductivity_by_axis_W_per_m_K": {"a": 3.2, "b": 3.4, "c": 3.1}, "principal_conductivities_W_per_m_K": [2.7, 3.4, 3.7], "isotopically_pure_conductivity_W_per_m_K": 3.3, "conductivity_in_100_nm_grains_W_per_m_K": 2.7, "conductivity_by_axis_within_one_100_nm_grain_W_per_m_K": {"a": 2.7, "b": 2.8, "c": 2.6}, "frequency_below_which_heat_is_carried_in_100_nm_grains_cm-1": {"50%": 83, "90%": 287}, "percent_of_heat_by_the_lowest_three_branches_in_100_nm_grains": 65, "lattice_thermal_diffusivity_mm2_per_s": 0.95, "isochoric_heat_capacity_MJ_per_m3_K": 3.42, "heat_carriers": {"median_free_path_nm": 14, "median_speed_km_per_s": 3.6, "median_lifetime_ps": 3.9, "percent_of_heat_capacity_that_carries_half_the_heat": 0.56}, "frequency_below_which_heat_is_carried_cm-1": {"50%": 76, "90%": 255}, "percent_of_heat_by_frequency_cm-1": {"0 to 50": 24, "50 to 100": 45, "100 to 150": 10, "150 to 200": 6, "200 to 250": 4, "250 to 300": 3, "300 to 350": 2, "350 to 400": 2, "over 400": 4}, "percent_of_heat_by_branch": {"1": 19, "2": 31, "3": 22, "4": 3, "5": 2, "6": 1, "7 to 78": 23}, "modes_that_carry_the_most_heat": [{"branch": 2, "at": "q = (1/7, 0, 0)", "equivalent_wavevectors": 2, "frequency_cm-1": 31, "speed_km_per_s": 3.7, "lifetime_ps": 30, "percent_of_heat": 3.6}, {"branch": 3, "at": "q = (1/7, 1/5, 0)", "equivalent_wavevectors": 4, "frequency_cm-1": 81, "speed_km_per_s": 6.2, "lifetime_ps": 5.4, "percent_of_heat": 3.1}, {"branch": 3, "at": "q = (1/7, 0, 0)", "equivalent_wavevectors": 2, "frequency_cm-1": 59, "speed_km_per_s": 6.6, "lifetime_ps": 8.1, "percent_of_heat": 3.1}, {"branch": 3, "at": "q = (0, 0, 1/7)", "equivalent_wavevectors": 2, "frequency_cm-1": 52, "speed_km_per_s": 6.7, "lifetime_ps": 8.0, "percent_of_heat": 2.9}, {"branch": 1, "at": "q = (0, 1/5, 0)", "equivalent_wavevectors": 2, "frequency_cm-1": 30, "speed_km_per_s": 3.6, "lifetime_ps": 24, "percent_of_heat": 2.8}, {"branch": 2, "at": "q = (0, 0, 1/7)", "equivalent_wavevectors": 2, "frequency_cm-1": 33, "speed_km_per_s": 4.2, "lifetime_ps": 19, "percent_of_heat": 2.8}, {"branch": 3, "at": "q = (0, 1/5, 0)", "equivalent_wavevectors": 2, "frequency_cm-1": 58, "speed_km_per_s": 6.8, "lifetime_ps": 6.2, "percent_of_heat": 2.6}, {"branch": 3, "at": "q = (0, 1/5, 1/7)", "equivalent_wavevectors": 4, "frequency_cm-1": 78, "speed_km_per_s": 6.3, "lifetime_ps": 4.4, "percent_of_heat": 2.6}], "heat_capacity_weighted_anharmonic_linewidth_percent_of_frequency": 3.7, "cubic_forces_at_classical_thermal_displacements_percent_of_harmonic": 22, "four_phonon_percent_of_heat_carrying_phonons_scattering": 11, "tunnelling_percent_of_conductivity": 23}, "structure": {"cell": {"a": 5.781, "b": 8.062, "c": 6.142, "beta": 92.73}, "sites": [["Cu", "2a", 0, 0, 0], ["Mg", "4e", 0.2807, 0.2494, 0.752], ["V", "4e", 0.2353, 0.6303, 0.9846], ["O", "4e", 0.0183, 0.2382, 1.0004], ["O", "4e", 0.2238, 0.5058, 0.7568], ["O", "4e", 0.246, 0.5077, 0.2024], ["O", "4e", 0.4873, 0.7416, 0.9903]], "relaxed_in": "r²SCAN", "starting_structure": "a calculated one from the Open Quantum Materials Database"}, "ground_state": {"method": "r²SCAN", "program": "dft", "energy_above_hull_meV_per_atom": 23, "magnetic_order": "ferromagnetic", "kind_of_order_is_decided_in_this_method": false}, "notes_on_the_results": {"notes": ["The direction of the lowest principal value lies 39° from c.", "The conductivity would be 11% higher without four-phonon scattering, and unchanged in the relaxation-time approximation.", "Our own correction for the longest sound waves, which phono3py's mesh samples poorly, gives 13% of the conductivity.", "The grains' walls are taken to scatter every phonon. The conductivity in grains includes 0.74 W/(m K) of tunnelling, which was calculated again with the walls' scattering added to the modes' widths. The values by axis within one grain include tunnelling.", "Tunnelling isn't calculated again for the mean values without four-phonon scattering and with one isotope of each element, but is held at 0.74 W/(m K).", "By the fitted force constants, the lowest optical mode at Γ is 115 cm⁻¹, with 95% of its kinetic energy on Cu; and the lowest mode of the waves that double the cell, at q = (0, 1/2, 0), is 73 cm⁻¹, with 32% of its kinetic energy on Cu, 31% on O, 24% on V and 13% on Mg. A mode can be low because its atoms are heavy, so these shares needn't show which atom is held most loosely.", "A separate calculation of its harmonic spectrum, by frozen waves, found no imaginary mode at its own wavevectors.", "The remaining notes are on the crystal's structure and ground state.", "Another structure of this formula, one from the Materials Project in space group P2_1/c too but with its atoms arranged differently, lies 15 meV per atom below the crystal.", "The magnetic order is undecided, since the lowest states are too close to rank with confidence.", "The gap depends on the order: in r²SCAN and on the same k-points, another state, with opposed spins and no net moment, has a gap that is 0.11 eV wider.", "Without a U, the gap in r²SCAN of a compound with moments on an open d shell can be several times too narrow."]}, "run_times": {"this_property": ["Drawing of randomly displaced supercells: 3 s on 4 vCPUs (AMD EPYC).", "r²SCAN single point, 74 runs (spin-polarised): from 13 s (78 atoms, 6 k-points) to 4.1 min (130 atoms, 9 k-points) on 16 vCPUs, summing to 94 min.", "PBEsol+U single point, 2 runs (26 atoms, 36 k-points, spin-polarised): 46 to 60 s each on 4 vCPUs (Intel Xeon).", "PBEsol+U single point (26 atoms, 144 k-points, spin-polarised): 40 s on 16 vCPUs (Intel Xeon).", "PBEsol+U search for the lowest filling of the orbitals (26 atoms, 8 k-points, spin-polarised, light settings): 84 s on 4 vCPUs (Intel Xeon).", "PBEsol+U relaxation (26 atoms, 36 k-points, spin-polarised, 5 steps): 12 s on 16 vCPUs (AMD EPYC).", "PBEsol+U single point with band energies, 2 runs (26 atoms, 144 k-points, spin-polarised): 25 s (bands at 5 k-points) and 28 s (bands at 99 k-points) on 16 vCPUs.", "PBEsol+U DFPT permittivity and Born charges with their ground state (26 atoms, 60 k-points, further k-points of its own for the field's response, spin-polarised): 2.3 min on 16 vCPUs (Intel Xeon).", "phono3py and FourPhonon, phonon Boltzmann transport with three-phonon scattering and randomly sampled four-phonon processes, after a fit of force constants to given forces (26 atoms, 245 three-phonon q-points): 8.6 min on 16 vCPUs (AMD EPYC).", "Together these used 29 vCPU-hours."]}}